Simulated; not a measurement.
{"formula": "Y2Rh5ZnGa2", "space_group": "P4/mbm", "property": "optical response and colour of a metal", "method": {"name": "r²SCAN", "program": "dft", "known_error": "In our tests on 21 metals, its reflectance near 633 nm missed the measured one by 4 percentage points in the median, but by 19 to 28 in copper, TiN and AuAl₂, and in an earlier test by 38 in VN."}, "notes": ["The spectrum is that of independent particles, without local fields or spin–orbit coupling. The free electrons' damping isn't calculated, but taken as 0.1 eV. The transitions between bands are smeared by 0.1 eV, and their lifetimes, which would smooth peaks and dips, are left out.", "A reflectance is a flat surface's at normal incidence, and the colour is that of its mirror reflection in daylight. They and ε are means over polarisations. The film is free-standing and has that mean ε, and the sunlight is AM1.5G. The sphere is far smaller than the wavelength, and a value for a range is a mean over photon energy.", "The lowest plasmon is taken as the first energy at which ε₁ rises through zero with an ε₂ under 2, or under 5 if that zero is sharp. The strongest peak of energy loss can lie far higher. Over 8 eV ε₁ often grazes zero, so the plasmon can be many eV wide, and another zero could have counted. Its energy hasn't been tested against measurement."], "structure": {"cell": {"a": 9.733, "c": 3.466}, "sites": [["Y", "4g", 0.1729, 0.6729, 0], ["Rh", "2c", 0, 0.5, 0.5], ["Rh", "8j", 0.066, 0.2016, 0.5], ["Zn", "2a", 0, 0, 0], ["Ga", "4g", 0.3733, 0.8733, 0]], "relaxed_in": "r²SCAN", "starting_structure": "a calculated one from the Alexandria database"}, "values": {"unscreened_plasma_energy_of_free_electrons_eV": 3.86, "least_unscreened_plasma_energy_over_polarisations_eV": 3.2, "polarisation_of_plasmon_and_onset": "along c", "lowest_plasmon_eV": 12.31, "interband_onset_eV": null, "reflectance_percent": {"450 nm": 45, "550 nm": 56, "633 nm": 59, "650 nm": 59}, "permittivity_at_633_nm": {"ε1": -4.3, "ε2": 20}, "interband_ε2": {"0.5 eV": 66, "0.75 eV": 31, "1 eV": 17, "1.25 eV": 24, "1.5 eV": 27, "2 eV": 19, "3 eV": 11, "5 eV": 8.9}, "plasmonic_quality_−ε1/ε2_at_633_nm": 0.22, "colour_CIELAB": {"L*": 79, "a*": -1, "b*": 10, "C*": 10}, "sunlight_absorbed_by_an_opaque_piece_percent": 43, "daylight_through_a_10_nm_film_percent": 27, "width_of_hyperbolic_range_eV": 0.0, "absorption_of_a_small_sphere_in_water_um2_per_um3": {"400 to 700 nm": 19, "700 to 1350 nm": 5.3}, "mean_interband_ε2_from_800_to_2500_nm": 29}, "ground_state": {"method": "r²SCAN", "program": "dft", "energy_above_hull_meV_per_atom": 53, "magnetic_order": "none"}, "notes_on_the_results": {"notes": ["The free electrons' plasma energy is 3.86 eV (3.2 across c and 4.9 along c). The plasmon is given for light polarised along c, where the crystal conducts best. That polarisation's ε₁ first rises through zero at 1.12 eV, but with an ε₂ of 18 that is too damped to count as a plasmon. The lowest zero that is sharp, or has little loss, is the plasmon at 12.31 eV.", "Up to 8 eV, the mean ε₂ of the transitions between bands has a local peak of 27 at 1.6 eV. For light polarised along c, the ε₂ of the transitions between bands is already over 1 at 0.3 eV, the lowest energy that is looked at, so no onset is given. A clear window, in which it stays under 1 just above the plasmon, is looked for only where the plasmon lies under 5 eV.", "At 633 nm, by axis, ε is −0.72 + 20i across c and −12 + 20i along c. Depending on the polarisation, it reflects 55% across c and 67% along c, a contrast of 12 points.", "The absorption of a small sphere of it in water has no strong, clear peak between 0.5 and 5 eV, but rises to 58 μm² per μm³ by 5 eV. The sphere's plasmon needs ε₁ near −3.5 and a small ε₂.", "From 2.58 eV to 3.08 eV, ε₁ is negative for one polarisation and positive for another, and that is the widest of several such stretches. But to count as hyperbolic it has to be larger in size than ε₂ in both, and no such range is 0.05 eV wide. Within that stretch it comes nearest at 2.88 eV, where ε is 1.2 + 12i across c and −1.4 + 9.7i along c."]}, "run_times": {"this_property": ["r²SCAN single point with independent-particle optics (20 atoms, 224 k-points, 112-point k-mesh for the optics, 317 bands, k·p interpolation between the k-points): 10 min on 4 vCPUs (Intel Xeon)."]}}